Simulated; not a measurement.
{"material": "amorphous Sb₂₃Te₆₇Se₁₀", "nominal_atomic_percent": {"Sb": 23.0, "Se": 10.0, "Te": 67.0}, "how_its_cells_were_made": "A learned potential (a NEP) cooled 6 melts of about 99 atoms (starting temperature 1200 K) at 0.7 to 2.1 K/ps, under 0.3 GPa, and another, PET-MAD, annealed them. VASP, in r²SCAN+rVV10 without spin, then relaxed each glass's atoms and volume at 0 K. The melts were cooled under a load, which was chosen to bring six trial glasses near their measured densities. So fast a quench leaves more disorder than a real glass has, and the composition may really crystallise or unmix.", "remarks": ["Some of these results are doubtful; see the notes after them."], "cell": "Number 1 of 5. One cell's values scatter about the glass's.", "atoms_in_the_cell": {"Sb": 22, "Se": 10, "Te": 65}, "structure": {"method": "A learned potential's quench, last relaxed in r²SCAN+rVV10 by our DFT code.", "cubic_cell_side_angstrom": 15.052, "positions_angstrom": {"Sb": [[5.28, 6.11, 9.24], [7.83, 3.36, 2.58], [8.45, 3.01, 6.63], [14.04, 5.41, 10.91], [12.08, 6.5, 2.78], [5.96, 7.16, 2.23], [4.64, 5.83, 12.82], [13.75, 12.93, 13.42], [11.16, 2.31, 3.43], [2.3, 4.73, 0.59], [2.72, 8.8, 1.37], [2.84, 13.56, 0.32], [10.69, 7.81, 9.61], [9.29, 7.45, 5.9], [9.85, 13.29, 7.74], [1.9, 13.47, 7.48], [12.53, 14.22, 5.27], [4.51, 3.76, 5.46], [13.34, 6.64, 6.91], [0.9, 1.31, 12.12], [4.4, 7.63, 5.78], [12.91, 10.16, 3.93]], "Se": [[5.07, 8.53, 8.23], [6.17, 1.24, 3.22], [3.17, 5.45, 6.94], [6.32, 7.27, 11.48], [3.4, 6.76, 2.99], [3.03, 11.16, 7.87], [5.04, 8.6, 0.19], [12.12, 5.39, 9.16], [9.58, 11.3, 6.12], [11.5, 8.67, 7.0]], "Te": [[2.06, 1.69, 5.91], [11.77, 13.88, 1.13], [12.67, 2.31, 6.48], [14.56, 8.34, 10.94], [8.02, 10.83, 13.23], [9.89, 6.55, 12.34], [3.71, 9.93, 12.23], [1.83, 11.26, 13.83], [5.87, 2.38, 7.51], [1.25, 7.13, 14.66], [13.23, 8.58, 14.89], [9.12, 11.96, 0.48], [8.62, 6.19, 8.4], [2.16, 9.93, 5.8], [14.94, 0.19, 14.54], [7.69, 0.31, 10.25], [13.47, 14.21, 9.18], [13.37, 0.53, 2.89], [5.03, 11.79, 10.72], [3.76, 14.93, 12.95], [6.2, 9.8, 4.13], [8.35, 9.73, 9.73], [11.27, 14.25, 12.7], [7.44, 14.11, 1.23], [9.69, 1.7, 8.85], [11.18, 9.84, 13.49], [14.77, 12.38, 5.21], [7.36, 10.08, 6.84], [12.31, 10.56, 10.76], [5.25, 12.24, 1.23], [13.47, 2.17, 10.81], [11.77, 1.88, 13.0], [2.03, 2.02, 8.8], [3.71, 14.53, 5.6], [0.53, 3.86, 13.58], [10.09, 9.11, 3.24], [7.07, 13.6, 8.15], [14.83, 3.91, 6.91], [14.47, 7.73, 4.29], [6.71, 5.79, 5.08], [13.17, 11.71, 7.97], [2.83, 5.85, 10.69], [3.48, 14.79, 9.5], [9.89, 5.4, 0.99], [6.32, 13.11, 12.8], [8.96, 8.01, 0.95], [7.89, 2.71, 12.73], [5.43, 3.36, 11.58], [0.35, 8.14, 8.33], [0.29, 13.37, 11.04], [12.38, 5.53, 13.23], [6.18, 4.62, 0.7], [13.32, 4.13, 1.65], [3.84, 1.41, 2.12], [4.63, 2.09, 14.59], [1.21, 13.16, 2.88], [9.76, 12.03, 10.39], [10.98, 5.25, 5.16], [3.79, 11.38, 3.75], [9.46, 4.12, 10.92], [9.2, 0.76, 4.95], [14.27, 10.63, 1.48], [10.8, 12.68, 3.48], [0.69, 4.13, 2.91], [9.59, 1.71, 0.98]]}}, "density": {"method": "The volume that VASP's r²SCAN+rVV10 gave after the learned potential's quench.", "known_error": "It was about 4% under the measured density in 32 chalcogenide glasses and films.", "g_per_cm3": 5.73}, "thermal_conductivity": {"method": "Calculated by the harmonic theory of Allen and Feldman, in r²SCAN+rVV10 without spin, by our plane-wave PAW DFT code. That relaxed the cell's atoms again at its volume, to 0.003 eV/Å, and found its force constants by perturbation theory, at 300 eV and Γ. They were interpolated to 4×4×4 wavevectors. The long-ranged forces of the Born charges are left out in this cell, where the filled and empty levels at that k-point, which may be a defect's, lie within 0.5 eV, and the levels there are smeared by 0.05 eV. A mode's diffusivity sums its couplings to the others by the heat flux, and we gave that sum's delta function a Gaussian's standard deviation of 0.27 meV, which is four spacings of the lower half of the modes. The modes have Bose–Einstein statistics, and the structure is frozen at every temperature. Anharmonicity, the long free paths of sound waves, any electrons' heat and a film's interfaces are left out.", "known_error": "It usually reads low, and it failed its check on changes. For about 35 chalcogenide glasses and films at room temperature, it gave a median of about 0.75 of the measured value, and 0.6 to 1.15 for eight in ten. Most bulk selenides read about 0.7, as did Ge₂Sb₂Te₅, the best-measured film, while one laboratory's films and two Te-rich glasses mostly read high. It followed the changes among bulk Ge–Ga–Se glasses, but among like tellurides it did worse than assuming none. Other temperatures are unchecked, and many such glasses soften or crystallise below 600 K.", "at_300_k_w_per_m_k": 0.146, "along_x_y_and_z_at_300_k_w_per_m_k": [0.137, 0.159, 0.142], "by_temperature_w_per_m_k": {"100 K": 0.137, "150 K": 0.143, "200 K": 0.145, "250 K": 0.146, "300 K": 0.146, "400 K": 0.147, "500 K": 0.147, "600 K": 0.147}}, "notes_on_the_results": {"remarks": ["3 of the 6 melts showed Bragg peaks at first, and ended amorphous only when cooled again, faster.", "1 of the 6 melts ended with crystallites or stacked layers, and is left out."]}, "run_times": ["r²SCAN+rVV10 relaxation, perturbation theory and Allen–Feldman sums in our DFT code (97 atoms): 3,588 s on 16 vCPUs (AMD EPYC)."]}